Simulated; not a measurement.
{"formula": "BaYSe2F", "space_group": "P4/mmm", "property": "effective masses", "method": {"name": "r²SCAN+rVV10 without spin–orbit coupling or phonons, as the bare bands' conductivity masses, averaged over each edge's carriers at 300 K", "program": "The DFT code and BoltzTraP2 26.3.1", "known_error": "In our tests against HSE06 with spin–orbit coupling, r²SCAN's mean masses were 8% off for the electrons of 12 semiconductors and 13% off for the holes of nine, which were mostly too light."}, "notes": ["A carrier's mass is the harmonic mean over directions.", "The distance to the next band is the least at one k-point, among the states within 0.1 eV of the edge.", "The remaining notes are on the crystal's structure and ground state.", "The gap in r²SCAN+rVV10 is typically 20 to 30% too narrow, by our tests."], "structure": {"cell": {"a": 5.564, "c": 4.335}, "sites": [["Ba", "1a", 0, 0, 0], ["Y", "1d", 0.5, 0.5, 0.5], ["Se", "2e", 0, 0.5, 0.5], ["F", "1c", 0.5, 0.5, 0]], "relaxed_in": "r²SCAN+rVV10", "starting_structure": "a calculated one from the Alexandria database"}, "values": {"electron_mass_mₑ": 0.36, "electron_masses_by_direction_mₑ": {"in the ab plane": 0.26, "along c": 1.7}, "electron_density_of_states_mass_mₑ": 0.47, "effective_density_of_conduction_states_at_300_K_per_cm3": 8.1e+18, "conduction_bottom_at": "Γ", "distance_to_the_next_conduction_band_eV": 0.32, "hole_mass_mₑ": 0.51, "hole_masses_by_direction_mₑ": {"in the ab plane": 0.37, "along c": 2.1}, "hole_density_of_states_mass_mₑ": 0.62, "effective_density_of_valence_states_at_300_K_per_cm3": 1.2e+19, "valence_top_at": "A", "distance_to_the_next_valence_band_eV": 1.23}, "ground_state": {"method": "r²SCAN+rVV10", "program": "dft", "energy_above_hull_meV_per_atom": 53, "magnetic_order": "none"}, "run_times": {"this_property": ["r²SCAN+rVV10 single point with band energies, 4 runs (5 atoms, 72 k-points): from 8 s (bands at 164 k-points) to 10 s (bands at 176 k-points) on 4 vCPUs (AMD EPYC), summing to 38 s.", "r²SCAN+rVV10 single point with band energies, 2 runs (5 atoms, 72 k-points, bands at 320 k-points): 6 to 7 s each on 16 vCPUs (AMD EPYC).", "BoltzTraP2, band interpolation and Boltzmann transport (5 atoms, 5 bands, 511 irreducible k-points): 24 s on 4 vCPUs (Intel Xeon).", "Together these used 7.6 vCPU-minutes."]}}